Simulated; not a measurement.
{"formula": "CsRbGeTe2Se", "space_group": "C2/m", "property": "Bader charges", "method": {"name": "r²SCAN+rVV10, with Bader's analysis of the density", "program": "our DFT code", "known_error": "In our tests on over 100 crystals, our DFT code's and VASP's mean charges of an element differed by 0.01 e in the median, and by about 0.3 e at most, in perchlorates, where our DFT code's match a calculation with all the electrons."}, "notes": ["A Bader charge is not an oxidation state: in a salt it's usually smaller, and in an alloy it also counts how the atoms share the space.", "Our own script averages the atoms' charges, and gives any maximum of the density on a bond between two like atoms of a non-metal or metalloid to those atoms.", "The values leave out spin–orbit coupling.", "The remaining notes are on the crystal's structure and ground state.", "The gap in r²SCAN+rVV10 is typically 20 to 30% too narrow, by our tests.", "With spin–orbit coupling a gap in r²SCAN+rVV10 is usually too narrow, so it needn't be nearer the real one than the gap without."], "structure": {"cell": {"a": 14.941, "b": 7.486, "c": 10.898, "beta": 127.46}, "sites": [["Cs", "4i", 0.2185, 0, 0.8378], ["Rb", "4i", 0.4146, 0, 0.6511], ["Ge", "4i", 0.1152, 0, 0.1834], ["Te", "4i", 0.1035, 0, 0.4046], ["Te", "4i", 0.31, 0, 0.253], ["Se", "4g", 0, 0.2404, 0]], "relaxed_in": "r²SCAN+rVV10", "starting_structure": "a calculated one from the Open Quantum Materials Database"}, "values": {"mean_charges_e": {"Cs": 0.78, "Rb": 0.8, "Ge": 0.71, "Te": -0.75, "Se": -0.79}, "mean_basin_volumes_Å3": {"Cs": 41.6, "Rb": 30.3, "Ge": 18.7, "Te": 55.6, "Se": 40.0}}, "ground_state": {"method": "r²SCAN+rVV10", "program": "our DFT code", "energy_above_hull_meV_per_atom": 19, "magnetic_order": "none"}, "run_times": {"this_property": ["Our DFT code, r²SCAN+rVV10 single point with Bader charges (12 atoms, 96 k-points): 10 s on 16 vCPUs (AMD EPYC)."]}}